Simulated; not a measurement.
{"material": "amorphous Al₇₁Si₂₂Hf₇ oxynitride with 39% N", "family": "amorphous high-κ oxides", "design": {"base": "Al", "second": "Hf", "second_percent": 7, "third": "Si", "third_percent": 22, "fourth": null, "fourth_percent": 0, "nitrogen": 39}, "nominal_atomic_percent": {"Al": 29.87, "Hf": 2.95, "N": 22.59, "O": 35.33, "Si": 9.26}, "method": "One cell of this glass, which learned potentials quenched from the melt and DFT then relaxed. One cell's values scatter about the glass's. Springs kept the hot anions from pairing. So fast a quench leaves more disorder than a real glass has, and the composition may really crystallise or unmix. VASP then calculated the cells in r²SCAN+rVV10 at one k-point, without spin. A cell counts as relaxed if no force is over 0.15 eV/Å. A learned potential proposes how the ions follow a strain or a field, and directions in which it slides are pinned. That can leave one cell's modulus a fifth too high. The moduli are Voigt's averages, an upper bound. Neighbours are counted within 1.32 times the cation's usual distance to its three nearest anions, and their means are over the cations. The mean bond length averages each kind of bond's median. The formation energy is from the elements' crystals and molecules, whose runs had their own cutoff and k-meshes, with no correction. The electrons' responses are plain r²SCAN's. The spectrum is of independent electrons on a finer mesh, with the empty bands raised by HSE06's shift. Tauc's line is fitted where α is 30,000 to 200,000 per cm, and no gap is given where it ends well below the cells' lowest transitions. The index is at 633 nm, from ε∞ in a finite field, with that spectrum's dispersion.", "check_against_measurements": {"summary": "Against measurements on dense films and bulk glasses of oxides and oxynitrides, this method's mean error, and its root-mean-square error in a change, were: density 1% low and 5% (45 cases); Young's modulus 18% low and 21% (29 cases); index 1% high and 3% (34 cases); dielectric constant κ 3% low and 37% (76 cases); Tauc gap 13% low and 23% (31 cases, and 1 with no value). Over amorphous materials of all sorts, they were 1% high and 2% for 50 bond lengths, and 1% high and 13% for 53 coordination numbers. No formation energy or thermal conductivity was compared.", "properties": {"density": {"bar": "met", "least_change_taken_as_resolved": "12%"}, "Young's modulus": {"bar": "missed, with an error in a change of 21% (23% among films), against a bar of 11% and 64% for predicting no change", "least_change_taken_as_resolved": "26%"}, "refractive index": {"bar": "missed, with an error in a change of 4.1% among films, against a bar of 3.5% and 19% for predicting no change", "least_change_taken_as_resolved": "7%"}, "dielectric constant κ": {"bar": "missed, with an error in a change of 37% (45% among films), against a bar of 15% and 90% for predicting no change", "least_change_taken_as_resolved": "57%"}, "Tauc gap": {"bar": "missed, with an error in a change of 23%, against a bar of 9% and 39% for predicting no change", "least_change_taken_as_resolved": "26%"}, "mean bond length": {"bar": "missed, with an error in a change of 2.7% among films, against a bar of 2% and 22% for predicting no change", "least_change_taken_as_resolved": "4%"}, "mean coordination number": {"bar": "missed, with an error in a change of 13% (15% among films), against a bar of 10% and 69% for predicting no change", "least_change_taken_as_resolved": "17%"}}}, "atoms_in_the_cell": {"Al": 31, "Hf": 3, "N": 23, "O": 36, "Si": 9}, "density_g_per_cm3": 3.78, "youngs_modulus_gpa": 168.476, "mean_coordination": 4.419, "mean_bond_length_angstrom": 1.842, "formation_energy_ev_per_atom": -2.42, "static_dielectric_constant": 11.427, "refractive_index": 1.893, "tauc_gap_ev": 4.418, "bulk_modulus_gpa": 144.583, "shear_modulus_gpa": 64.511, "electronic_dielectric_constant": 3.491, "hse06_gap_between_levels_at_gamma_ev": 4.264, "failures": [], "structure_from_the_learned_potential": {"cubic_cell_side_angstrom": 10.353, "positions_angstrom": {"Al": [[0.312, 8.041, 3.504], [5.01, 10.056, 3.197], [5.234, 9.789, 6.674], [4.518, 7.816, 9.141], [2.446, 0.619, 8.017], [9.564, 6.412, 0.721], [1.674, 8.897, 10.203], [4.321, 5.385, 5.004], [10.218, 0.463, 7.432], [7.173, 6.431, 7.908], [0.619, 7.973, 8.094], [8.296, 8.507, 6.587], [6.84, 9.52, 8.969], [8.79, 4.023, 9.302], [7.949, 8.102, 2.164], [2.833, 0.664, 5.27], [4.69, 5.057, 8.135], [2.481, 3.337, 6.279], [4.735, 0.283, 0.328], [6.27, 2.902, 9.854], [0.565, 1.341, 0.256], [3.925, 5.049, 2.089], [6.99, 5.056, 3.061], [3.146, 2.642, 9.513], [6.613, 5.878, 0.412], [1.276, 5.003, 4.051], [9.618, 3.113, 5.773], [2.277, 9.891, 2.389], [5.819, 2.235, 2.34], [3.268, 8.003, 4.497], [9.682, 5.593, 7.389]], "Hf": [[2.598, 2.524, 2.899], [8.027, 0.289, 4.137], [9.204, 3.286, 2.387]], "N": [[7.577, 6.862, 3.777], [3.466, 4.886, 6.573], [0.725, 7.313, 9.975], [6.878, 9.152, 5.431], [3.28, 6.34, 8.649], [9.245, 1.804, 0.946], [1.927, 2.612, 0.576], [8.59, 6.727, 6.356], [9.736, 9.471, 4.381], [6.295, 1.442, 0.678], [10.111, 4.55, 0.239], [8.407, 4.431, 5.005], [0.907, 3.814, 2.666], [0.888, 6.356, 7.33], [6.378, 0.428, 7.741], [1.691, 0.79, 3.58], [3.073, 5.168, 3.71], [2.076, 8.269, 3.185], [6.254, 5.083, 7.099], [2.546, 5.286, 0.82], [3.897, 0.346, 1.957], [1.122, 0.746, 6.126], [9.438, 1.845, 4.266]], "O": [[0.94, 3.871, 5.459], [6.097, 1.012, 3.604], [3.242, 2.4, 4.927], [7.589, 2.643, 8.688], [8.59, 5.773, 8.82], [4.048, 9.664, 4.647], [6.761, 2.594, 6.108], [3.191, 7.967, 0.175], [8.196, 10.096, 9.892], [2.491, 2.555, 7.865], [5.46, 9.15, 10.041], [2.726, 7.454, 6.009], [3.572, 0.902, 9.494], [9.559, 3.831, 7.499], [8.594, 5.207, 2.186], [6.026, 8.623, 2.909], [4.887, 8.353, 7.549], [9.711, 7.731, 2.051], [9.761, 9.113, 7.429], [5.63, 5.635, 1.884], [3.709, 0.385, 6.788], [0.647, 1.011, 8.884], [7.442, 8.15, 8.108], [4.691, 3.575, 9.294], [7.153, 3.27, 2.718], [7.784, 7.148, 0.674], [5.839, 4.587, 4.504], [8.843, 1.366, 6.791], [4.379, 3.252, 2.122], [0.011, 6.334, 4.262], [5.745, 6.37, 9.308], [8.007, 9.999, 2.135], [7.213, 4.275, 0.031], [1.892, 9.222, 8.464], [4.915, 7.114, 4.691], [1.226, 10.143, 0.936]], "Si": [[1.239, 4.152, 0.94], [6.343, 7.886, 4.372], [7.324, 1.703, 7.365], [2.328, 6.542, 10.083], [2.524, 6.271, 7.088], [8.774, 6.111, 4.815], [7.967, 0.701, 0.79], [6.834, 4.2, 5.792], [0.326, 0.598, 4.582]]}}, "structure_relaxed_by_dft": {"cubic_cell_side_angstrom": 10.348, "positions_angstrom": {"Al": [[0.301, 8.049, 3.5], [5.016, 10.059, 3.194], [5.228, 9.777, 6.682], [4.518, 7.802, 9.146], [2.439, 0.61, 8.011], [9.543, 6.423, 0.736], [1.676, 8.899, 10.207], [4.318, 5.387, 5.003], [10.21, 0.446, 7.431], [7.175, 6.42, 7.9], [0.604, 7.961, 8.117], [8.279, 8.506, 6.592], [6.841, 9.504, 8.983], [8.792, 4.009, 9.298], [7.924, 8.127, 2.158], [2.836, 0.659, 5.269], [4.694, 5.052, 8.136], [2.495, 3.331, 6.283], [4.728, 0.275, 0.329], [6.272, 2.897, 9.837], [0.563, 1.346, 0.248], [3.933, 5.051, 2.077], [6.976, 5.064, 3.06], [3.145, 2.633, 9.505], [6.619, 5.877, 0.404], [1.283, 5.003, 4.051], [9.632, 3.12, 5.754], [2.273, 9.902, 2.389], [5.83, 2.243, 2.332], [3.261, 8.015, 4.489], [9.675, 5.58, 7.382]], "Hf": [[2.614, 2.545, 2.924], [8.018, 0.33, 4.165], [9.2, 3.339, 2.322]], "N": [[7.57, 6.866, 3.782], [3.476, 4.88, 6.577], [0.723, 7.312, 9.986], [6.863, 9.15, 5.446], [3.279, 6.328, 8.655], [9.234, 1.82, 0.922], [1.924, 2.62, 0.565], [8.582, 6.724, 6.358], [9.722, 9.478, 4.374], [6.297, 1.434, 0.669], [10.093, 4.545, 0.27], [8.402, 4.437, 4.998], [0.911, 3.813, 2.666], [0.887, 6.344, 7.351], [6.362, 0.423, 7.76], [1.702, 0.806, 3.587], [3.081, 5.121, 3.702], [2.065, 8.275, 3.178], [6.253, 5.067, 7.094], [2.545, 5.29, 0.829], [3.894, 0.355, 1.959], [1.122, 0.737, 6.127], [9.44, 1.858, 4.267]], "O": [[0.959, 3.873, 5.458], [6.101, 1.022, 3.597], [3.263, 2.394, 4.939], [7.595, 2.635, 8.676], [8.587, 5.757, 8.813], [4.053, 9.662, 4.638], [6.765, 2.578, 6.093], [3.193, 7.967, 0.175], [8.2, 10.069, 9.903], [2.497, 2.545, 7.859], [5.461, 9.135, 10.049], [2.721, 7.417, 5.981], [3.565, 0.89, 9.492], [9.558, 3.813, 7.488], [8.561, 5.246, 2.165], [6.046, 8.633, 2.904], [4.864, 8.343, 7.552], [9.687, 7.741, 2.056], [9.751, 9.094, 7.431], [5.63, 5.638, 1.874], [3.703, 0.37, 6.787], [0.644, 1.007, 8.875], [7.427, 8.139, 8.111], [4.688, 3.567, 9.296], [7.165, 3.275, 2.707], [7.764, 7.173, 0.662], [5.839, 4.589, 4.498], [8.822, 1.316, 6.774], [4.391, 3.25, 2.11], [0.009, 6.33, 4.249], [5.744, 6.353, 9.296], [8.009, 10.025, 2.15], [7.217, 4.265, 0.031], [1.881, 9.214, 8.464], [4.905, 7.113, 4.656], [1.22, 10.15, 0.94]], "Si": [[1.244, 4.153, 0.944], [6.342, 7.89, 4.377], [7.318, 1.683, 7.359], [2.32, 6.538, 10.082], [2.519, 6.26, 7.091], [8.769, 6.115, 4.813], [7.969, 0.702, 0.792], [6.836, 4.19, 5.786], [0.327, 0.603, 4.579]]}}, "run_times": ["melt and quench on the learned potential PET-MAD-S 1.6 (with VASP's single points, to correct its pressure), 6 runs (100 to 102 atoms): 3,329 to 5,841 s each on 4 vCPUs (AMD EPYC, Intel Xeon).", "r²SCAN+rVV10 relaxation in VASP, 6 runs (100 to 102 atoms): 248 to 385 s each on 16 vCPUs (AMD EPYC).", "r²SCAN response to a field in VASP, 4 runs (100 to 102 atoms): 896 to 1,325 s each on 16 vCPUs (AMD EPYC, Intel Xeon).", "r²SCAN+rVV10 force constants in VASP, 4 runs (100 to 102 atoms): 376 to 1,277 s each on 16 vCPUs (AMD EPYC, Intel Xeon).", "r²SCAN+rVV10 elastic constants in VASP, 6 runs (100 to 102 atoms): 632 to 991 s each on 16 vCPUs (AMD EPYC, Intel Xeon).", "HSE06 levels in VASP, 4 runs (100 to 102 atoms): 104 to 133 s each on 16 vCPUs (AMD EPYC).", "r²SCAN optical spectrum in VASP, 4 runs (100 to 102 atoms): 298 to 674 s each on 16 vCPUs (AMD EPYC)."]}